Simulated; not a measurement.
{"formula": "KCo2PdBr8", "space_group": "P-1", "property": "effective masses", "method": {"name": "r²SCAN+U+rVV10 without spin–orbit coupling or phonons, as the bare bands' conductivity masses, averaged over each edge's carriers at 300 K", "program": "The DFT code and BoltzTraP2 26.3.1"}, "notes": ["A carrier's mass is the harmonic mean over directions.", "The distance to the next band is the least at one k-point, among the states within 0.1 eV of the edge.", "A density-of-states mass is that of one band with both spins which would hold as many carriers.", "The moments are held in their order, which a real crystal may have lost at 300 K. Another order, even of nearly the same energy, can halve or double a heavy mass.", "These masses can depend strongly on the U, and with the same U two codes differed by a quarter in one of our tests. Real carriers in such a crystal may hop as small polarons, which are left out.", "Coordinates of k are in the reciprocal axes of the conventional cell.", "The remaining notes are on the crystal's structure and ground state.", "r²SCAN+U+rVV10 can choose the wrong magnetic order, or give one to a crystal that really has none."], "caution": "Some of these results are doubtful; see the notes after them.", "structure": {"cell": {"a": 6.384, "b": 6.426, "c": 9.936, "alpha": 72.44, "beta": 74.82, "gamma": 62.12}, "sites": [["K", "1a", 0, 0, 0], ["Co", "2i", 0.2455, 0.2285, 0.2698], ["Pd", "1h", 0.5, 0.5, 0.5], ["Br", "2i", 0.1366, 0.7873, 0.6676], ["Br", "2i", 0.2183, 0.5739, 0.3401], ["Br", "2i", 0.3287, 0.3176, 0.0203], ["Br", "2i", 0.4198, 0.151, 0.653]], "relaxed_in": "r²SCAN+U+rVV10 (U = 2.3 eV on Co)", "starting_structure": "a calculated one from the Alexandria database"}, "values": {"electron_mass_mₑ": 8.1, "electron_masses_by_direction_mₑ": {"at 4° from a": 3.5, "at 18° from the normal to the ac plane": 17, "at 7° from the normal to the ab plane": 41}, "electron_density_of_states_mass_mₑ": 5.7, "effective_density_of_conduction_states_at_300_K_per_cm3": 3.4e+20, "conduction_bottom_at": "near k = (0.44, 0.32, −0.23)", "distance_to_the_next_conduction_band_of_its_spin_eV": 1.9, "distance_to_the_conduction_bottom_of_the_other_spin_eV": 0.19, "hole_mass_mₑ": 1.9, "hole_masses_by_direction_mₑ": {"at 14° from [1−1−1]": 1.0, "at 27° from b": 2.4, "at 21° from [1−11]": 5.4}, "hole_density_of_states_mass_mₑ": 1.4, "effective_density_of_valence_states_at_300_K_per_cm3": 4e+19, "valence_top_at": "zone-boundary point k = (0, 0, 0.5)", "distance_to_the_next_valence_band_of_its_spin_eV": 0.4, "distance_to_the_valence_top_of_the_other_spin_eV": 0.34}, "ground_state": {"method": "r²SCAN+U+rVV10", "program": "dft", "energy_above_hull_meV_per_atom": 99, "magnetic_order": "ferrimagnetic", "kind_of_order_is_decided_in_this_method": false}, "notes_on_the_results": {"notes": ["The gap of these bands, 0.32 eV, is well under HSE06's, 1.03, but HSE06 can overstate the gaps of such compounds, so either may be the nearer.", "The real crystal may be a metal, without these band edges.", "The remaining notes are on the crystal's structure and ground state.", "The crystal's relaxation began in space group R-3 with 12 atoms in the primitive cell, and didn't keep that symmetry.", "The magnetic order is undecided, since the states that were compared may fill their orbitals differently.", "The crystal has moments on Pd, which has no U, and in our tests on such compounds the gap in r²SCAN+U+rVV10 was typically a third of HSE06's."], "on_the_method": {"known_error": "We have no test on magnets or on bands as narrow as its electrons', whose masses depend strongly on the functional and the U, and whose real carriers often hop as small polarons."}}, "run_times": {"this_property": ["r²SCAN+U+rVV10 single point with band energies, 6 runs (12 atoms, 120 k-points, spin-polarised): from 15 s (bands at 1 k-point) to 3.6 min (bands at 268 k-points) on 16 vCPUs, summing to 5.9 min.", "BoltzTraP2, band interpolation and Boltzmann transport (12 atoms, 6 bands, 610 irreducible k-points): 8 s on 4 vCPUs (AMD EPYC).", "Together these used 95 vCPU-minutes."]}}